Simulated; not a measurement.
{"formula": "SrCrNiP2", "space_group": "I-4m2", "property": "magnetic ground state among collinear orders", "method": {"name": "r²SCAN", "program": "dft", "known_error": "On metals of V to Ni other than oxides and halides in our tests, it told rightly whether a magnet has a net moment or is an antiferromagnet in 82 of 96, made strong magnets' net moments 14% too large on average, and gave moments to 13 of 22 that have no magnetic order. Its competing phases and elements may have used any of our builds. Put on one zero, their energies agreed within 0.13 meV per atom in nine of ten, but about one magnetic run in fifty ended in another state."}, "notes": ["The moments are spins alone, and a site's is that within a sphere whose radius is about 0.4 of its atom's shortest bond.", "The polarisation is averaged over about 0.1 eV.", "Moments that are too large can reverse the polarisation's sign, as they do in iron.", "In our tests r²SCAN made most magnetic metals' net moments too large, a few by over half. A weak moment can be several times too large, and even a large one may not be real."], "caution": "Some of these results are doubtful; see the notes after them.", "structure": {"cell": {"a": 3.818, "c": 12.165}, "sites": [["Sr", "2a", 0, 0, 0], ["Cr", "2c", 0, 0.5, 0.25], ["Ni", "2d", 0, 0.5, 0.75], ["P", "4e", 0, 0, 0.3553]], "relaxed_in": "r²SCAN", "starting_structure": "a calculated one from the Alexandria database"}, "values": {"magnetic_order": "ferrimagnetic", "kind_of_order_is_decided_in_this_method": true, "net_moment_μB_per_formula_unit": 1.99, "magnetisation_T": 0.26, "site_moments_μB": {"Cr": 2.27, "Ni": -0.44, "P": -0.11}, "spin_polarisation_at_fermi_level_percent": 92, "list_of_orders": [{"order": "parallel spins on Cr with Ni opposed", "energy_meV_per_magnetic_atom": 0}, {"order": "spins opposed in none of the Cr–Cr pairs at 3.82 Å and half at 6.66 Å", "energy_meV_per_magnetic_atom": 13.9}, {"order": "spins opposed in none of the Cr–Cr pairs at 3.82 Å and all at 6.66 Å", "energy_meV_per_magnetic_atom": 42}, {"order": "spins opposed in half of the Cr–Cr pairs at 3.82 Å and half at 6.66 Å", "energy_meV_per_magnetic_atom": 118}, {"order": "spins opposed in all of the Cr–Cr pairs at 3.82 Å and half at 6.66 Å (1.8 μB on Cr)", "energy_meV_per_magnetic_atom": 340}]}, "ground_state": {"method": "r²SCAN", "program": "dft", "energy_above_hull_meV_per_atom": 0}, "notes_on_the_results": {"notes": ["By their coarse meshes of k-points, the list's energies can be several meV off.", "This is the lowest state found from seven collinear starts. The list's distances and energies, per Cr, are from rougher runs with fewer k-points, on the structure relaxed from parallel spins. With the full k-points, and relaxed only where that promised a gain, the best other state of short period whose large spins aren't parallel (spins opposed in none of the pairs at 3.82 Å and all at 6.66 Å) lies 39 meV per Cr higher. An order that turns over less often, as with two layers up and two down, or unevenly, as with one spin in four, lies closer to parallel spins, at +15.5 meV per Cr with the full k-points, but isn't counted as the best other state. The list leaves out the state without moments, which lies at +428.", "The minority spin has a gap of 0.37 eV, with the Fermi level within 0.05 eV of its upper edge."]}}